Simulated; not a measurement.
{"formula": "La5Pd6", "space_group": "Cmmm", "property": "Bader charges", "method": {"name": "r²SCAN, with Bader's analysis of the density", "program": "our DFT code", "known_error": "In our tests on over 100 crystals, our DFT code's and VASP's mean charges of an element differed by 0.01 e in the median, and by about 0.3 e at most, in perchlorates, where our DFT code's match a calculation with all the electrons."}, "notes": ["Sites are numbered by element in the order of the structure's list, and are given only where an element's atoms differ by 0.05 e or more.", "A Bader charge is not an oxidation state: in a salt it's usually smaller, and in an alloy it also counts how the atoms share the space.", "Our own script averages the atoms' charges, and gives any maximum of the density on a bond between two like atoms of a non-metal or metalloid to those atoms.", "Electrons between the atoms, as in an electride, count as an atom's unless the density has a maximum there."], "structure": {"cell": {"a": 4.355, "b": 31.44, "c": 4.001}, "sites": [["La", "2a", 0, 0, 0], ["La", "4i", 0, 0.3864, 0], ["La", "4j", 0, 0.1994, 0.5], ["Pd", "4i", 0, 0.2823, 0], ["Pd", "4j", 0, 0.0991, 0.5], ["Pd", "4j", 0, 0.4577, 0.5]], "relaxed_in": "r²SCAN", "starting_structure": "a calculated one from the Alexandria database"}, "values": {"mean_charges_e": {"La": 1.43, "Pd": -1.19}, "charges_of_unlike_sites_e": {"La1": 1.59, "La2": 1.39, "La3": 1.38, "Pd1": -1.34, "Pd2": -1.24, "Pd3": -0.99}, "mean_basin_volumes_Å3": {"La": 23.2, "Pd": 26.4}}, "ground_state": {"method": "r²SCAN", "program": "our DFT code", "energy_above_hull_meV_per_atom": 18, "magnetic_order": "none"}, "run_times": {"this_property": ["Our DFT code, r²SCAN single point with Bader charges (11 atoms, 336 k-points): 52 s on 4 vCPUs (AMD EPYC)."]}}